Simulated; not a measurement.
{"formula": "K4CrPu3S8", "space_group": "R-3m", "property": "magnetic ground state among collinear orders", "method": {"name": "r²SCAN+rVV10", "program": "dft", "known_error": "On compounds of Ce, Yb and the actinides in our tests, it told rightly whether a magnet has a net moment or is an antiferromagnet in 29 of 41, and gave moments to 30 of 43 that have no magnetic order."}, "notes": ["The moments are spins alone, and a site's is that within a sphere whose radius is about 0.4 of its atom's shortest bond.", "A label such as S1 counts that element's sites, in the structure's order.", "The values with spin–orbit coupling rest on a further run, with no atom moved and the spins started along c. All the others leave it out. A small change in an actinide's spin doesn't show that the coupling matters little.", "A partly filled 5f shell has several states in r²SCAN, and a calculation can end in one that is up to 0.1 eV per atom above the lowest, with another gap and another ranking of the magnetic orders.", "The moments on plutonium are the spins alone, without the orbital moment, which opposes the spin and is usually as large or larger. The real moments on plutonium, and their order, may be quite different, or they may vanish. With five 5f electrons plutonium's real moment is about 1 μB at most, and with six it is zero, so a larger spin here doesn't mean a larger real moment.", "r²SCAN puts the filled 5f levels of plutonium too high and the empty ones too low, so the real gap may be much wider than r²SCAN's.", "With spin–orbit coupling a gap in r²SCAN+rVV10 is usually too narrow, so it needn't be nearer the real one than the gap without."], "caution": "Some of these results are doubtful; see the notes after them.", "values": {"magnetic_order": "ferromagnetic", "kind_of_order_is_decided_in_this_method": false, "net_moment_μB_per_formula_unit": 18.0, "magnetisation_T": 0.52, "site_moments_μB": {"Cr": 3.1, "Pu": 4.69, "S1": -0.08, "S2": -0.08}, "with_spin_orbit": {"sizes_of_spin_moments_μB": {"Cr": 3.12, "Pu": 4.5}, "net_spin_moment_μB_per_formula_unit": 17.55}, "without_it_on_the_same_k_points": {"sizes_of_spin_moments_μB": {"Cr": 3.1, "Pu": 4.69}, "net_spin_moment_μB_per_formula_unit": 18.0}, "list_of_orders": [{"order": "parallel spins", "energy_meV_per_magnetic_atom": 0}, {"order": "spins opposed in none of the Cr–Pu pairs at 4.01 Å and all at 7.58 Å", "energy_meV_per_magnetic_atom": 0.0}, {"order": "spins opposed in 1/3 of the Cr–Pu pairs at 4.01 Å and 5/6 at 7.58 Å", "energy_meV_per_magnetic_atom": 24}, {"order": "spins opposed in 1/3 of the Cr–Pu pairs at 4.01 Å and 2/3 at 7.58 Å", "energy_meV_per_magnetic_atom": 24}, {"order": "spins opposed in all of the Cr–Pu pairs at 4.01 Å and none at 7.58 Å", "energy_meV_per_magnetic_atom": 53}, {"order": "Cr opposed to Pu (spins opposed in all of the Cr–Pu pairs at 4.01 Å and all at 7.58 Å)", "energy_meV_per_magnetic_atom": 54}]}, "structure": {"cell": {"a": 8.025, "c": 21.668}, "sites": [["K", "3a", 0, 0, 0], ["K", "9e", 0.5, 0, 0], ["Cr", "3b", 0, 0, 0.5], ["Pu", "9d", 0.5, 0, 0.5], ["S", "6c", 0, 0, 0.237], ["S", "18h", 0.1545, 0.8455, 0.565]], "relaxed_in": "r²SCAN+rVV10", "starting_structure": "a calculated one from the Alexandria database"}, "ground_state": {"method": "r²SCAN+rVV10", "program": "dft", "energy_above_hull_meV_per_atom": 45}, "notes_on_the_results": {"notes": ["By their coarse meshes of k-points, the list's energies can be several meV off.", "The magnetic order is undecided, since the lowest states are too close to rank with confidence. One of them has opposed spins and no net moment, and the values are for another.", "This is the lowest state found from ten collinear starts. The list's distances and energies, per Cr or Pu atom, are from rougher runs with fewer k-points, on the structure relaxed from parallel spins. With the full k-points, and relaxed only where that promised a gain, the best other state lies 0.1 meV per Cr or Pu atom higher. The gap depends on the order: in r²SCAN+rVV10 and on the same k-points, another state, with opposed spins and no net moment, has a gap that is 0.08 eV wider. The list leaves out further states, from +37 up.", "A run with spin–orbit coupling can settle in several states, so it was started both afresh and from the saved density of a run without the coupling. The start from the density gives the values with the coupling, since it ended 74 meV per Pu atom below the fresh start, which had no gap, or one under 0.05 eV. These starts can't rule out a still lower state. Each run that read the density was on the DFT code, and its time includes a repeat of the run that saved it."]}}